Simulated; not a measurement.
{"formula": "SnBrCl", "space_group": "Pnma", "property": "surface energy and band edges", "of": {"face": "(1 0 0)", "termination": "Cl, with Sn at 0.09 Å beneath it as cut"}, "method": {"name": "r²SCAN+rVV10 on a slab, with HSE06 for the band edges that are marked so", "program": "dft", "known_error": "In our tests on ten faces, ionisation energies were on average 0.4 eV off in HSE06 and 0.8 in r²SCAN, and up to 1.1 and 1.7 too low (MgO), and seven faces' affinities 0.3 and 0.4 eV off on average, and up to 0.9 and 1.2; the surface energy is untested."}, "notes": ["Layers, chains or molecules can stay where the learned potential left them, with forces under the limit, so the outer atoms' moves are unsure.", "The cut breaks only long contacts, 4.9 Sn–Cl (3.27 Å) per nm², for the two new faces together.", "The slab is bare and stoichiometric. A learned potential (PET-OMat) chose its cut and starting positions, from which r²SCAN+rVV10 relaxed it, with its middle held. A reconstruction may have been missed.", "The values leave out spin–orbit coupling.", "The remaining notes are on the crystal's structure and ground state.", "The gap of a halide in r²SCAN+rVV10 is typically 25 to 35% too narrow, by our tests."], "values": {"surface_energy_J_per_m2": 0.19, "ionisation_energy_eV": 6.2, "electron_affinity_eV": 3.28, "ionisation_energy_hse06_eV": 6.47, "electron_affinity_hse06_eV": 3.07, "gap_at_face_eV": 2.92, "tensile_surface_stress_averaged_over_directions_N_per_m": 0.0, "outer_atoms_move_out_from_slab_middle_A": {"Cl": 0.07}}, "structure": {"cell": {"a": 8.3, "b": 4.18, "c": 9.817}, "sites": [["Sn", "4c", 0.1406, 0.25, 0.162], ["Br", "4c", -0.0038, 0.25, 0.6736], ["Cl", "4c", 0.3489, 0.25, 0.445]], "relaxed_in": "r²SCAN+rVV10", "starting_structure": "a calculated one from the Materials Cloud three-dimensional crystals database, as copied in the data set Massive Atomic Diversity", "slab": {"atoms": 36, "thickness_A": 24.9, "surface_cell": {"a": 4.18, "b": 9.82, "gamma": 90.0}}}, "ground_state": {"method": "r²SCAN+rVV10", "program": "dft", "energy_above_hull_meV_per_atom": 0, "magnetic_order": "none"}, "run_times": {"this_property": ["The learned potential PET-OMat, first guess at the structure, which DFT may not use (12 atoms): 10 s on 4 vCPUs (AMD EPYC).", "The learned potential PET-OMat, screening and relaxations of candidate slabs, 3 runs (at most 128 atoms): from 53 s (1 face) to 6.9 min (14 faces) on 16 vCPUs (AMD EPYC), summing to 8.7 min.", "r²SCAN+rVV10 relaxation in a fixed cell, 6 runs (8 k-points, cell with vacuum): from 16 s (24 atoms, 5 steps) to 24 s (36 atoms, 5 steps) on 16 vCPUs (AMD EPYC), summing to 2.0 min.", "r²SCAN+rVV10 single point, 4 runs (cell with vacuum): from 13 s (24 atoms, 10 k-points) to 17 s (36 atoms, 15 k-points) on 16 vCPUs (AMD EPYC), summing to 59 s.", "r²SCAN+rVV10 single point, 8 runs: from 9 s (12 atoms, 45 k-points) to 46 s (24 atoms, 15 k-points, cell with vacuum) on 4 vCPUs (AMD EPYC), summing to 2.9 min.", "r²SCAN+rVV10 single point with band energies, 3 runs (36 atoms, cell with vacuum): from 29 s (10 k-points, bands at 21 k-points) to 43 s (15 k-points, bands at 26 k-points) on 16 vCPUs (AMD EPYC), summing to 1.8 min.", "r²SCAN+rVV10 single point with band energies, 2 runs (12 atoms, bands at 1 k-point): 8 s (45 k-points) and 9 s (32 k-points) on 4 vCPUs (AMD EPYC).", "HSE06 single point with band energies (12 atoms, 32 k-points, bands at 5 k-points): 24 s on 16 vCPUs (AMD EPYC).", "HSE06 single point, 3 runs (24 atoms, cell with vacuum): from 23 s (3 k-points) to 36 s (6 k-points) on 16 vCPUs (AMD EPYC), summing to 92 s.", "Together these used 4.3 vCPU-hours.", "These runs were for 3 cuts of its faces together."]}}